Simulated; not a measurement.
{"material": "amorphous SiO₂/largely crystalline HfO₂ with an oxide layer of 75% Th and 25% Al", "family": "dipole layers between amorphous silica and largely crystalline hafnia", "design": {"dopant": "Th", "codopant": "Al", "share": 25}, "added_cations_1e14_per_cm2": {"Al": 1.81, "Th": 5.44}, "method": "Learned potentials made this structure. NEP89 quenched the two films, and PET-MAD relaxed them, and then, with every mass set to 25 u, melted the middle of the stack at 5000 K, held it at 3200 K for 4.5 ps, cooled it to 1400 K in 9 ps and then to 100 K, and relaxed it. r²SCAN at 500 eV (PAW, Γ point, dipole correction) then relaxed it for up to 12 steps, towards 0.12 eV/Å. Atoms tagged 0 stayed where the potentials put them, and those tagged 2 moved as one body. The undoped stacks' and crystalline oxides' values were calculated beforehand in the DFT code, with the same PAW files. A threshold shift is the vacuum step of a blank, which is the same stack with a layer of HfO₂, less this stack's.", "check_against_measurements": "This method missed its check: for six elements, differences between mean shifts were 0.32 V off, where 0.25 was allowed and predicting no change gives 0.44. That supports a large change's direction, and not its size. The other quantities are unchecked. Measured with Al alone, in other stacks: +40 mV for each 10¹⁴/cm² (Suarez-Segovia et al., IEEE Electron Device Letters), and +0.12 V for 0.56 nm of its oxide (Zheng et al., IEEE Transactions on Electron Devices, 2022). No measured shift was compared for Th.", "limits": "There is no silicon channel, gate metal or fixed charge, and the layer was put at the interface by hand. The potentials have no explicit long-range electrostatics. PET-MAD's energies favour large dipoles more than r²SCAN's do, so it probably exaggerates differences between layers. The slab's free faces can set its gap. The melt's height is fixed by an assumed volume for each oxide, which the added thickness mostly repeats.", "note": "This is one small glass. Its step scatters from glass to glass by 0.6 to 1.2 V, depending on the layer, so only the mean of many is a prediction. A state's shares are as the DFT code divides it among the atoms, and another division would give other shares.", "zero_of_the_shifts": "The blank only adds HfO₂ to HfO₂, which should shift nothing, yet its vacuum step lies 0.26 ± 0.05 V from that of the stack with no layer, for an unknown cause. So the zero of these shifts is unsure by about that much, and those from the blank were mostly more negative than the measured ones. This layer's mean shift is negative from the blank and positive from the stack with no layer, so the calculation doesn't show which way it moves a threshold.", "threshold_shift_of_all_cells_V": {"mean": -0.252, "standard_error": 0.064, "cells": 127, "mean_from_the_stack_with_no_layer": 0.019}, "r2SCAN": {"vacuum_step_hafnia_less_silica_eV": -1.332, "slab_gap_eV": 4.391, "highest_filled_state_shares": {"O": 0.84, "Si": 0.01, "Hf": 0.01, "Th": 0.14, "Al": 0.0}, "lowest_empty_state_shares": {"O": 0.43, "Si": 0.01, "Hf": 0.49, "Th": 0.07, "Al": 0.0}, "threshold_shift_V": -0.09, "largest_force_left_eV_per_angstrom": 0.119, "dopants": {"Al": {"effective_coordination_number": 4.31, "oxygen_bond_angstrom": 1.798, "share_of_its_oxygens_on_Si": 0.38, "share_of_its_oxygens_on_Hf": 0.38}, "Th": {"effective_coordination_number": 5.12, "oxygen_bond_angstrom": 2.302, "share_of_its_oxygens_on_Si": 0.35, "share_of_its_oxygens_on_Hf": 0.43}}, "Si_O_Si_bridges": 43, "oxygens_on_one_Si": 10, "O_O_bonds": 0}, "structure_from_the_learned_potentials": {"cell_angstrom": [10.5, 10.5, 29.0], "elements": "O O Si O O O O O O Si Si O Si Si Si O O O Si O O O Si O O O Si Si O O Si O O O Si O Si O O Si O O O O O Si O Si O Si Si O O Si Si Si O O O O O Si O O O O Si Si O O O O Hf Hf O Hf O O Hf O Hf O O Hf Hf O Hf O Hf O O O O O O Hf O O O O O Hf O Hf O O Hf Hf O O Hf O O O O O O O O O Hf O O O O Hf O O Hf Hf Hf O O Hf O Hf Hf O O O O O Hf O O O Th O O Al O O Th O O O Th O O Th O O O O Al Th Th", "tags": "10000100011111010100010000011110100100011101110110011100100100010010101011121212111122212122221111112211112121212221212212112212111122222222112211111111111111111111111", "positions_angstrom": [[5.421, 3.979, 10.091], [2.27, 1.735, 8.298], [4.449, 5.534, 6.1], [8.019, 7.15, 5.108], [8.524, 3.012, 6.332], [0.744, 4.39, 10.29], [5.318, 6.712, 5.36], [0.569, 9.319, 8.548], [6.514, 10.289, 7.598], [2.874, 0.807, 9.505], [0.067, 7.724, 12.089], [5.685, 8.688, 9.553], [8.958, 1.795, 12.249], [7.874, 9.349, 12.525], [6.81, 8.898, 8.416], [5.127, 2.274, 12.474], [5.598, 1.404, 5.735], [8.32, 9.042, 9.049], [6.651, 0.181, 6.0], [6.735, 7.722, 7.306], [9.37, 0.597, 7.752], [2.565, 0.228, 13.485], [8.494, 4.187, 7.445], [1.124, 5.967, 8.223], [9.398, 8.479, 6.799], [2.342, 7.92, 7.077], [1.857, 1.486, 6.71], [9.739, 3.753, 10.088], [1.987, 0.337, 10.801], [0.008, 6.656, 13.343], [4.569, 2.985, 11.137], [7.057, 4.287, 8.145], [3.302, 6.25, 13.158], [2.818, 5.676, 6.006], [5.484, 4.293, 8.49], [7.587, 3.059, 18.906], [4.62, 2.615, 6.233], [8.17, 0.663, 5.563], [8.886, 5.684, 7.029], [5.181, 8.396, 11.057], [9.063, 8.338, 12.058], [4.976, 6.785, 11.265], [1.88, 10.378, 6.478], [1.259, 8.791, 12.353], [9.556, 2.31, 10.81], [1.18, 5.89, 9.855], [4.791, 5.529, 7.696], [0.129, 5.938, 14.877], [3.839, 9.152, 11.616], [1.972, 9.331, 7.712], [1.638, 6.504, 6.757], [8.732, 4.81, 10.775], [8.261, 0.336, 12.048], [3.662, 5.862, 11.614], [9.27, 1.555, 6.428], [6.573, 7.714, 5.686], [0.253, 6.975, 10.656], [0.367, 1.914, 6.151], [4.869, 4.063, 5.501], [3.982, 1.77, 10.2], [4.868, 2.918, 7.834], [9.285, 6.987, 6.146], [3.149, 9.836, 8.704], [3.638, 4.229, 11.719], [9.59, 3.572, 8.473], [6.321, 9.27, 5.213], [2.426, 9.926, 12.081], [9.541, 9.507, 8.055], [10.201, 1.738, 13.286], [3.066, 2.214, 5.913], [2.661, 6.231, 10.398], [0.346, 6.641, 5.755], [4.968, 4.683, 19.596], [8.497, 4.553, 19.761], [10.149, 3.323, 19.819], [3.212, 0.722, 22.355], [8.632, 5.863, 18.229], [8.462, 9.813, 21.876], [4.971, 9.319, 19.791], [6.71, 7.408, 23.889], [10.436, 1.783, 18.577], [8.627, 8.466, 17.947], [10.235, 5.812, 20.232], [6.524, 1.55, 18.242], [10.211, 5.969, 22.366], [3.208, 4.595, 23.84], [8.465, 3.304, 23.462], [6.882, 8.439, 19.789], [4.963, 8.556, 23.46], [4.866, 0.076, 18.202], [1.463, 7.085, 22.074], [4.96, 1.84, 22.069], [4.962, 7.087, 22.071], [3.21, 9.845, 23.823], [3.005, 3.121, 14.311], [8.523, 9.687, 19.747], [1.896, 2.851, 18.822], [9.616, 4.672, 14.642], [10.259, 0.485, 20.253], [10.241, 8.459, 19.863], [10.21, 7.407, 23.889], [3.212, 5.968, 22.366], [3.19, 0.471, 20.166], [1.377, 4.544, 19.774], [4.464, 9.738, 14.916], [8.634, 0.599, 18.237], [6.711, 5.972, 22.363], [3.362, 1.552, 18.303], [10.216, 2.155, 23.883], [6.86, 0.872, 16.32], [8.462, 8.559, 23.461], [3.396, 7.624, 16.297], [8.467, 4.564, 21.883], [1.466, 1.839, 22.064], [1.457, 9.811, 21.876], [6.711, 0.459, 20.095], [6.714, 9.851, 23.832], [6.63, 7.897, 16.414], [4.967, 9.812, 21.877], [10.216, 4.597, 23.84], [1.476, 9.592, 19.755], [3.212, 2.152, 23.889], [6.724, 5.622, 20.229], [0.092, 10.447, 15.55], [4.957, 4.561, 21.884], [4.961, 3.304, 23.464], [4.947, 2.626, 16.745], [6.712, 4.598, 23.834], [3.047, 6.972, 18.167], [6.908, 7.041, 18.199], [10.248, 7.114, 18.273], [3.19, 5.564, 20.252], [8.46, 7.088, 22.072], [10.214, 0.72, 22.356], [6.712, 2.158, 23.885], [1.462, 8.555, 23.461], [6.712, 0.722, 22.357], [3.214, 7.405, 23.892], [10.211, 9.849, 23.831], [8.463, 1.839, 22.069], [1.295, 5.802, 18.227], [3.688, 4.96, 17.932], [1.464, 3.304, 23.462], [1.462, 4.56, 21.881], [1.43, 8.378, 17.896], [4.844, 2.721, 19.274], [2.078, 9.549, 15.839], [1.544, 5.138, 15.036], [4.604, 5.205, 15.246], [4.891, 4.409, 16.757], [6.12, 5.144, 17.781], [7.893, 2.856, 12.852], [8.398, 9.836, 16.095], [10.267, 2.574, 16.795], [2.803, 1.172, 16.202], [1.473, 0.403, 18.186], [8.15, 5.023, 12.889], [10.344, 7.03, 16.041], [6.404, 8.862, 12.007], [0.834, 2.496, 14.957], [4.964, 7.421, 18.703], [6.688, 6.306, 13.664], [7.637, 9.242, 14.113], [3.09, 8.382, 19.827], [3.136, 4.893, 14.326], [5.262, 7.595, 14.719], [4.61, 1.456, 14.584]]}, "structure_after_r2SCAN": {"cell_angstrom": [10.5, 10.5, 29.0], "elements": "O O Si O O O O O O Si Si O Si Si Si O O O Si O O O Si O O O Si Si O O Si O O O Si O Si O O Si O O O O O Si O Si O Si Si O O Si Si Si O O O O O Si O O O O Si Si O O O O Hf Hf O Hf O O Hf O Hf O O Hf Hf O Hf O Hf O O O O O O Hf O O O O O Hf O Hf O O Hf Hf O O Hf O O O O O O O O O Hf O O O O Hf O O Hf Hf Hf O O Hf O Hf Hf O O O O O Hf O O O Th O O Al O O Th O O O Th O O Th O O O O Al Th Th", "tags": "10000100011111010100010000011110100100011101110110011100100100010010101011121212111122212122221111112211112121212221212212112212111122222222112211111111111111111111111", "positions_angstrom": [[5.352, 4.018, 10.081], [2.27, 1.735, 8.298], [4.449, 5.534, 6.1], [8.019, 7.15, 5.108], [8.524, 3.012, 6.332], [0.844, 4.273, 10.247], [5.318, 6.712, 5.36], [0.569, 9.319, 8.548], [6.514, 10.289, 7.598], [2.862, 0.799, 9.5], [0.185, 7.58, 11.991], [5.627, 8.719, 9.464], [9.147, 1.534, 12.108], [7.993, 9.225, 12.312], [6.81, 8.898, 8.416], [5.45, 2.169, 12.296], [5.598, 1.404, 5.735], [8.317, 9.032, 9.047], [6.651, 0.181, 6.0], [6.735, 7.722, 7.306], [9.37, 0.597, 7.752], [2.68, 0.145, 13.366], [8.494, 4.187, 7.445], [1.124, 5.967, 8.223], [9.398, 8.479, 6.799], [2.342, 7.92, 7.077], [1.857, 1.486, 6.71], [9.827, 3.665, 10.07], [1.975, 0.276, 10.771], [0.204, 6.41, 13.134], [4.68, 2.924, 11.135], [7.057, 4.287, 8.145], [3.591, 6.28, 13.114], [2.818, 5.676, 6.006], [5.484, 4.293, 8.49], [8.036, 2.831, 18.584], [4.62, 2.615, 6.233], [8.17, 0.663, 5.563], [8.886, 5.684, 7.029], [5.223, 8.353, 10.962], [9.198, 8.197, 11.971], [5.084, 6.736, 11.074], [1.88, 10.378, 6.478], [1.366, 8.649, 12.308], [9.706, 2.194, 10.718], [1.275, 5.773, 9.82], [4.791, 5.529, 7.696], [0.548, 5.669, 14.625], [3.881, 9.082, 11.512], [1.972, 9.331, 7.712], [1.638, 6.504, 6.757], [8.84, 4.679, 10.826], [8.387, 0.156, 11.693], [3.823, 5.844, 11.571], [9.27, 1.555, 6.428], [6.573, 7.714, 5.686], [0.382, 6.91, 10.539], [0.367, 1.914, 6.151], [4.869, 4.063, 5.501], [3.928, 1.792, 10.23], [4.868, 2.918, 7.834], [9.285, 6.987, 6.146], [3.149, 9.836, 8.704], [3.85, 4.194, 11.949], [9.59, 3.572, 8.473], [6.321, 9.27, 5.213], [2.471, 9.822, 11.994], [9.541, 9.507, 8.055], [10.413, 1.329, 13.075], [3.066, 2.214, 5.913], [2.778, 6.008, 10.365], [0.346, 6.641, 5.755], [5.525, 4.374, 19.233], [9.024, 4.28, 19.407], [10.659, 3.048, 19.413], [3.754, 0.429, 22.003], [9.17, 5.584, 17.879], [9.004, 9.521, 21.524], [5.519, 9.019, 19.458], [7.253, 7.116, 23.538], [10.98, 1.482, 18.211], [9.203, 8.197, 17.62], [10.776, 5.526, 19.887], [7.024, 1.287, 17.938], [10.754, 5.677, 22.014], [3.75, 4.303, 23.488], [9.008, 3.012, 23.111], [7.429, 8.164, 19.439], [5.506, 8.264, 23.109], [5.39, -0.221, 17.883], [2.006, 6.793, 21.722], [5.503, 1.548, 21.718], [5.505, 6.795, 21.72], [3.752, 9.553, 23.471], [3.517, 2.778, 14.199], [9.063, 9.405, 19.402], [2.416, 2.536, 18.506], [9.854, 4.579, 14.656], [10.792, 0.203, 19.907], [10.766, 8.17, 19.579], [10.753, 7.115, 23.537], [3.754, 5.676, 22.015], [3.706, 0.188, 19.838], [1.905, 4.23, 19.426], [4.701, 9.441, 14.564], [9.133, 0.336, 17.896], [7.253, 5.679, 22.012], [3.87, 1.242, 17.986], [10.758, 1.862, 23.531], [7.302, 0.619, 16.015], [9.004, 8.267, 23.109], [3.894, 7.306, 16.065], [9.009, 4.271, 21.532], [2.008, 1.547, 21.712], [2.0, 9.518, 21.524], [7.246, 0.179, 19.771], [7.256, 9.559, 23.481], [7.183, 7.669, 16.095], [5.51, 9.52, 21.525], [10.759, 4.305, 23.489], [2.013, 9.291, 19.447], [3.754, 1.859, 23.538], [7.26, 5.348, 19.87], [0.556, 10.105, 15.31], [5.5, 4.269, 21.532], [5.504, 3.012, 23.113], [5.462, 2.377, 16.441], [7.255, 4.306, 23.483], [3.583, 6.656, 17.935], [7.445, 6.765, 17.838], [10.786, 6.822, 17.996], [3.734, 5.27, 19.895], [9.003, 6.796, 21.72], [10.756, 0.428, 22.005], [7.254, 1.865, 23.534], [2.005, 8.262, 23.109], [7.254, 0.43, 22.006], [3.757, 7.113, 23.54], [10.754, 9.557, 23.48], [9.006, 1.547, 21.718], [1.823, 5.484, 17.892], [4.219, 4.662, 17.598], [2.007, 3.011, 23.11], [2.005, 4.267, 21.529], [1.985, 8.06, 17.678], [5.354, 2.418, 18.955], [2.522, 9.171, 15.622], [1.884, 4.74, 14.496], [5.09, 4.887, 14.828], [5.379, 4.157, 16.379], [6.636, 4.893, 17.374], [8.122, 2.514, 12.886], [8.884, 9.598, 15.79], [10.823, 2.217, 16.429], [3.343, 0.819, 15.954], [1.987, 0.074, 17.863], [8.371, 4.709, 12.98], [11.025, 6.83, 15.76], [6.493, 8.776, 11.857], [1.386, 1.977, 14.58], [5.51, 7.129, 18.391], [7.07, 6.33, 13.255], [7.763, 9.274, 13.896], [3.648, 8.095, 19.563], [3.573, 4.554, 13.924], [5.645, 7.388, 14.478], [5.152, 1.157, 14.43]]}, "run_times": ["melt and quench of 2 cells with the learned potential PET-MAD, 64 runs (167 atoms): 3,600 to 5,682 s each on 4 vCPUs (AMD EPYC).", "r²SCAN relaxation, 127 runs (167 atoms): 162 to 1,112 s each on 16 vCPUs (AMD EPYC, Intel Xeon).", "HSE06 single point, 4 runs (167 atoms): 688 to 862 s each on 16 vCPUs (AMD EPYC, Intel Xeon)."]}